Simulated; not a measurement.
{"step": "cyclo[CH2CHCHCHCHCH]* → C6H6* + H*", "abbreviations": {"C6H6": "benzene, C6H6"}, "face": "γ-TiAl(110)", "about": "Part of a network of reactions for the thermal atomic layer deposition of TiAl on itself. The slab was cut from the crystal at rev-vdW-DF2's lattice (a = 2.808, c = 4.064 Å), and is 8.4 Å thick, with its lowest 57% of atoms held and Al outermost. Its indices are those of the usual four-atom cell, whose a is √2 times that one. In rev-vdW-DF2 it had the lowest surface energy, by only 1 to 3%, of 8 endings of 5 low-index faces that aren't polar, each in its smallest cell, at chemical potentials midway between those of the film's equilibria with its two neighbouring solids. In rev-vdW-DF2's tests of this slab with Cl, CO and an adatom, a finer k-mesh than the energies' moved an energy of adsorption by up to 0.02 eV (1.3%), a wider cell (where the site was the same) by 0.02 eV (1.4%), and more held layers by 0.09 eV (6.0%), where the percentages are of those energies' mean size. The film is taken to be this form of the crystal, though it may grow in another, or be amorphous. The clean slab has no moment in rev-vdW-DF2, but r²SCAN+rVV10 has a magnetic state that is 5 meV an atom lower, which isn't used.", "method": "Plane-wave PAW DFT in our DFT code. rev-vdW-DF2 made the structures and vibrations, from starts that learned potentials proposed, and r²SCAN+rVV10, optB88-vdW and RPBE are single points on those structures. optB88-vdW is close kin to rev-vdW-DF2, so their agreement shows little, and RPBE has no dispersion, so it binds large fragments too weakly. A star marks what is adsorbed. Each fragment is alone in its cell on a clean face, where a film that grows is crowded and rough. Energies are electronic, with no zero-point energy unless they say so. The slab is Al48Ti36, with its lowest 48 atoms held, in a cell of 1.37 nm² by 25 Å, with a dipole correction. Its k-mesh is 2×2 shifted for structures and 3×3 for energies, which are extrapolated from a Gaussian smearing of 0.2 eV. Each energy had a search for lower electronic states. rev-vdW-DF2's also tested for a magnet, and the other methods have spin only where it found one. Wavenumbers are with the slab held still, so by the reduced mass the stretch of a bond to one of its atoms is too low, by up to about half where that atom is much the lighter. Reactants and products are each at their lowest found, and apart, from runs that aren't among those timed here. Atoms count as bonded within 1.22 times the sum of their covalent radii plus 0.1 Å, and hollows of different stacking aren't told apart.", "search": "The learned potential PET-MAD began 18 scans and 40 guesses with the bonds half made, and refined the lowest, which it also tried at 24 other places. Another learned potential climbed from 32 copies of the lowest tops. DFT tried 4 of the lowest paths, and a lower one may exist. Moves between sites and conformers are taken to be faster than the step. One calculator jumped between all these structures, which is the likely cause of any warning on its trajectory's energy.", "known_errors": ["Against 15 barriers of small molecules on Ru, Rh, Ir and NiAl, derived from measurements (three are those of functionals that match molecular beams, one of them RPBE), the mean absolute error was 0.41 eV (46% of the mean size) in rev-vdW-DF2, 0.50 (55%) in r²SCAN+rVV10, 0.35 (39%) in optB88-vdW and 0.16 (18%) in RPBE. On average rev-vdW-DF2 put the 7 from the gas 0.56 eV (77%) too low, the 5 splittings on the surface 0.29 eV (31%) too low and the 3 recombinations 0.28 eV (22%) too high. In rev-vdW-DF2, 29 differences between them of over 0.2 eV (0.87 on average) were 58% off, and 86% had the right sign. So rev-vdW-DF2 missed our pass mark (0.2 eV and 25%, with differences under 50% off and 85% right in sign). RPBE met it. Trends between faces are barely tested. No measured case had a halogen, a precursor or a large ligand, or was on Mo or a silicide.", "A random 162 steps were searched again on PET-MAD alone, about three times as hard and from another seed. In rev-vdW-DF2 its top was over 0.1 eV lower (about 14% of a typical barrier) in 24, and that much higher in 11. Only 10 of the lower ones were converged saddles that lead to the products, and those were at most 0.5 eV lower.", "As a test of the program alone, VASP made r²SCAN+rVV10 single points on the same structures for 1099 steps of smaller fragments without spin. Its barriers differed from our DFT code's by a mean 0.004 eV (0.6% of their mean size), and by at most 0.03."], "outcome": "The top is a saddle that was converged on DFT's forces, with a negative curvature along its mode. DFT relaxations from its two sides gave the structures before and after it. Those could stop at 0.05 eV/Å, so either may be a shelf and no true minimum.", "top_above_the_reactants_eV": {"rev-vdW-DF2": 0.71, "r²SCAN+rVV10": 0.75, "optB88-vdW": 0.76, "RPBE": 0.76, "range": "0.05 eV, 7% of their mean size (0.05 eV without RPBE)"}, "reaction_energy_eV": {"rev-vdW-DF2": -0.85, "r²SCAN+rVV10": -0.89, "optB88-vdW": -0.89, "RPBE": -0.97, "range": "0.12 eV, 13% of their mean size (0.04 eV without RPBE)", "signs": "agree"}, "rates": {"about": "By transition-state theory, at kT/h over the highest in free energy of the top and the two sides, with no tunnelling, diffusion or count of equivalent paths. Where two fragments meet, a constant is per site, and is to be multiplied by both coverages. The adsorbate's atoms vibrate harmonically on a rigid slab, with imaginary modes and those under 50 cm⁻¹ raised to that, which understates the entropy of what is loosely bound.", "°C": [200, 300, 400], "forward": {"rev-vdW-DF2_zero_point_change_to_the_top_eV": -0.16, "rev-vdW-DF2_prefactor_over_the_top_at_300_°C_per_s": "1.4e+13", "log10_rate_constant_per_s": {"rev-vdW-DF2": [7.3, 8.3, 9.1], "r²SCAN+rVV10": [6.8, 8.0, 8.8], "optB88-vdW": [6.7, 7.9, 8.8], "RPBE": [6.7, 7.9, 8.7], "range": [0.6, 0.4, 0.4], "range_without_RPBE": [0.6, 0.4, 0.3]}}, "backward": {"rev-vdW-DF2_zero_point_change_to_the_top_eV": -0.09, "rev-vdW-DF2_prefactor_over_the_top_at_300_°C_per_s": "9.9e+11", "log10_rate_constant_per_s": {"rev-vdW-DF2": [-3.7, -0.9, 1.0], "r²SCAN+rVV10": [-4.6, -1.7, 0.4], "optB88-vdW": [-4.6, -1.7, 0.4], "RPBE": [-5.6, -2.5, -0.3], "range": [1.9, 1.6, 1.3], "range_without_RPBE": [0.9, 0.8, 0.6]}}}, "in_rev-vdW-DF2": {"apart": {"cyclo[CH2CHCHCHCHCH]*": "C to 1 Al (×2)", "C6H6*": "no bond to the slab", "H*": "H to 1 Al and 2 Ti"}, "along_the_path": {"before": {"eV_against_the_top_on_the_structures_mesh": -0.72, "parting_C7–H9_Å": 1.1, "bonded": "C to 1 Al (×2)"}, "top": {"eV_against_the_top_on_the_structures_mesh": 0.0, "parting_C7–H9_Å": 1.39, "bonded": "C to 1 Al (×2); H to 1 Ti"}, "after": {"eV_against_the_top_on_the_structures_mesh": -1.13, "parting_C7–H9_Å": 2.7, "bonded": "H to 2 Al and 1 Ti"}}, "at_the_top": {"bonds_to_the_slab_Å": {"C5–Al(s)": [2.37], "H9–Ti(s)": [2.1], "C10–Al(s)": [2.33]}, "own_bonds_Å": {"C1–C3": 1.4, "C3–C5": 1.4, "C5–C7": 1.47, "C7–H9": 1.39, "C7–C10": 1.47, "C1–C12": 1.4, "C10–C12": 1.41}, "bader_charge_e": -0.83, "bader_charges_e": {"C1": -0.03, "C3": -0.03, "C5": -0.29, "C7": -0.03, "C10": -0.32, "C12": -0.03}, "work_function_eV": {"clean": 4.29, "with_it": 4.0}, "d_band_centre_of_the_bonded_atoms_when_clean_eV": 1.13, "largest_move_of_a_slab_atom_Å": 0.17, "wavenumbers_cm-1": "986i 59 63 76 105 174 200 321 391 554 585 612 706 751 779 875 895 931 938 949 989 996 1022 1107 1146 1164 1243 1272 1327 1419 1426 1478 1545 2969 3055 3059 3069 3071 3113", "structure_Å": "C1 0.00 0.00 3.02; H2 -1.04 0.03 3.33; C3 0.73 1.18 2.83; H4 0.24 2.15 3.01; C5 2.07 1.19 2.42; H6 2.65 2.11 2.52; C7 2.79 -0.07 2.19; H8 3.84 -0.10 2.51; H9 3.16 -0.07 0.84; C10 2.00 -1.29 2.42; H11 2.54 -2.23 2.54; C12 0.66 -1.21 2.84; H13 0.13 -2.15 3.02; Al(s) 1.62 1.44 0.11; Ti(s) 3.66 -0.04 -1.20; Al(s) 1.62 -1.51 0.13"}}, "run_times": ["a search for a fragment's poses with the learned potential PET-MAD (97 atoms): 818 s on 16 vCPUs (AMD EPYC).", "a search for a step's saddles with the learned potential PET-MAD (97 atoms): 1,653 s on 16 vCPUs (Intel Xeon).", "rev-vdW-DF2 search for a saddle and its ends in our DFT code, with the learned potential PET-MAD choosing the steps, 2 runs (97 atoms): 543 to 2,759 s each on 16 vCPUs (AMD EPYC, Intel Xeon).", "rev-vdW-DF2 relaxation of a slab in our DFT code (84 atoms): 24 s on 16 vCPUs (AMD EPYC).", "rev-vdW-DF2 single point on a slab in our DFT code, with a search for lower electronic states, 3 runs (84 to 97 atoms): 22 to 616 s each on 16 vCPUs (AMD EPYC, Intel Xeon).", "r²SCAN+rVV10 single point on a slab in our DFT code, with a search for lower electronic states, 2 runs (84 to 97 atoms): 85 to 188 s each on 16 vCPUs (AMD EPYC).", "optB88-vdW single point on a slab in our DFT code, with a search for lower electronic states, 2 runs (84 to 97 atoms): 35 to 57 s each on 16 vCPUs (AMD EPYC).", "RPBE single point on a slab in our DFT code, with a search for lower electronic states, 2 runs (84 to 97 atoms): 26 to 157 s each on 16 vCPUs (AMD EPYC, Intel Xeon).", "searches for saddles and their ends with a learned potential, and not DFT (97 atoms): 6 s on one shared H100.", "rev-vdW-DF2 force constants of an adsorbate by finite differences in our DFT code, 3 runs (97 atoms): 325 to 965 s each on 16 vCPUs (AMD EPYC)."]}